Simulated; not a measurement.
{"property": "charge levels of a point defect", "host": "β-Si₃N₄", "formula": "Si3N4", "space_group": "P6_3/m", "defect": "an interstitial O", "symbol": "O_i", "method": "The defects' values and the gaps are calculated by DFT, and not measured. The main ones are the hybrid HSE06's, with PBE0's and r²SCAN's beside them where those were obtained. The program is the DFT code, a plane-wave PAW code, at 420 eV, with one mean-value k-point in each supercell. In every functional the cell is held at r²SCAN's lattice, and the host's sites and the distances between them are r²SCAN's. At each charge r²SCAN relaxed many starts in the small cell (sites, bonds made or broken, spins and random moves), and the best of those in the main cell. HSE06 then relaxed the best few at the charges that might be stable, with further starts where a carrier might settle on one atom. PBE0, whose gap is wider, relaxed HSE06's lowest states again. Charged cells have Kumagai and Oba's correction (Phys. Rev. B 89, 195205), by our own code, with the static permittivity. Band edges are the perfect crystal's in the same functional, a hybrid's from a coarse mesh plus r²SCAN's change to a fine one, and they aren't shifted to the measured gap. As a check of the size, r²SCAN's lowest structures were relaxed again in the large cell. There is no spin–orbit coupling, dispersion term or vibrational energy. Each run's spin is collinear and fixed. Open shells with no net spin were tried only on dangling bonds in a covalent crystal, or where some moments had turned over by themselves. Holes on separate anions were mostly tried only with parallel spins, so their net spin is undecided.", "known_error": "Against 60 measured levels of pairs, most of them in Si and none a deep one in an oxide, this method's HSE06 missed by 0.09 eV on average and by at most 0.42, so close levels or spins may be in the wrong order, and 14 of the 60 came out metastable or at or beyond a band's edge. Against 18 measured binding energies HSE06 missed by 0.21 eV on average and by at most 0.74, nearly always binding too strongly. Other functionals' values weren't checked against measurements. Levels in wide-gap oxides and nitrides are probably less sure, since they move with the share of exact exchange. The large cell moved about 95% of r²SCAN's levels and bindings by 0.09 eV or less, though it tends to move a layered host's further. Searching 61 defects again, with three times the random moves, found a lower state in HSE06 for 5 of them, by 0.2 to 0.5 eV, and at 7 of 183 stable charges.", "definitions": "Each charge has the lowest sites, shape and spin that were found for it, so a level may join states on unlike sites. Levels are thermodynamic. Stable charges, structures and unlabelled values are HSE06's. A level at or just beyond an edge is of a localised state, and may lie inside the real gap, above all where HSE06's is too narrow. Another functional's values are for the same charges, from its own valence band, and may lie outside its own gap. They're left out where no such state was obtained in it, or its lowest isn't counted. A state isn't counted if a carrier has over 30% of its weight spread on the far half of the atoms, so shallow, hydrogen-like levels are missing, and such a donor or acceptor shows as charged across the gap. Nor is one in which the host breaks down at an extreme charge, by joining its anions with more holes than the parts bring or by further atoms leaving their sites, though most that have a milder charge's shape do count, as do most pairs with v_O at +2. Such states weren't searched in full. A state's energy is its cell's less the perfect cell's, with its electrons exchanged at the valence band's top and no reservoir for its atoms. Its nearest atoms are in Å from its middle. An atom's moment is the spin in its share of the cell, which can be a neighbour's dangling bond's. A small v is a vacancy.", "notes_with_values_in_HSE06_unless_they_name_another_method": ["Some of these results are doubtful; see the notes after them."], "band_gap_eV": {"HSE06": 5.78, "PBE0": 6.54, "r2SCAN": 4.99}, "stable_charges_in_HSE06": [1, 0, -2], "charge_transition_levels": [{"transition": "(+1/0)", "above_valence_band_eV": {"HSE06": 0.08, "PBE0": 0.46, "r2SCAN": -0.55, "r2SCAN_in_the_large_cell": -0.53}, "below_conduction_band_in_HSE06_eV": 5.7}, {"transition": "(0/-2)", "above_valence_band_eV": {"HSE06": 2.48, "PBE0": 2.86, "r2SCAN": 1.78, "r2SCAN_in_the_large_cell": 1.76}, "below_conduction_band_in_HSE06_eV": 3.3}], "levels_of_metastable_charges_between": [{"transition": "(0/-1)", "above_valence_band_eV": {"HSE06": 2.54, "PBE0": 2.92, "r2SCAN": 1.73, "r2SCAN_in_the_large_cell": 1.73}, "below_conduction_band_in_HSE06_eV": 3.24}, {"transition": "(-1/-2)", "above_valence_band_eV": {"HSE06": 2.41, "PBE0": 2.8, "r2SCAN": 1.82, "r2SCAN_in_the_large_cell": 1.79}, "below_conduction_band_in_HSE06_eV": 3.36}], "states": [{"method": "HSE06", "charge": 2, "stable_for_fermi_levels_eV": null, "net_spin_μB": 0, "structure": "One O lies 0.78 Å from a 3-fold site of N, with 1 N at 1.25 Å and 1 Si at 1.73 Å. Of the host's other atoms, these have drawn apart: Si–N from 1.73 to 2.74 Å.", "energy_eV": {"HSE06": -562.174}, "of_which_Kumagai_Oba_correction_eV": 0.955}, {"method": "HSE06", "charge": 1, "stable_for_fermi_levels_eV": [0.0, 0.08], "net_spin_μB": 1, "structure": "One O lies 0.85 Å from a 3-fold site of N, with 1 N at 1.29 Å and 1 Si at 1.65 Å. Of the host's other atoms, these have drawn apart: Si–N from 1.73 to 2.72 Å. Its largest moments, in μB, are 0.58 on N and 0.22 on O.", "energy_eV": {"HSE06": -562.955}, "of_which_Kumagai_Oba_correction_eV": 0.278, "nearest_atoms": ["O 0.00 0.00 0.00", "N 0.80 -0.82 0.59", "Si -1.41 0.76 0.42", "N -1.31 1.57 -1.07", "Si 2.31 0.18 0.52"], "next_state_found": {"method": "HSE06", "higher_by_eV": {"HSE06": 0.07}, "net_spin_μB": 1, "structure": "One O lies 0.84 Å from a 3-fold site of N, with 1 N at 1.28 Å and 1 Si at 1.66 Å. Of the host's other atoms, these have drawn apart: Si–N from 1.73 to 2.80 Å. Its largest moments, in μB, are 0.61 on N and 0.25 on O."}}, {"method": "HSE06", "charge": 0, "stable_for_fermi_levels_eV": [0.08, 2.48], "net_spin_μB": 0, "structure": "One O lies between the sites, with 1 N at 1.48 Å and 1 Si at 1.79 Å.", "energy_eV": {"HSE06": -562.879}, "of_which_Kumagai_Oba_correction_eV": 0, "nearest_atoms": ["O 0.00 0.00 0.00", "N 1.41 -0.45 0.00", "Si 1.12 1.40 0.00"], "next_state_found": {"method": "HSE06", "higher_by_eV": {"HSE06": 1.42}, "net_spin_μB": 2, "structure": "One O lies between the sites, with 1 Si at 1.96 Å and 3 N at 2.16 to 2.41 Å. Its largest moments, in μB, are 1.31 on O, 0.32 on N, 0.23 on N and 0.10 on N."}}, {"method": "HSE06", "charge": -1, "stable_for_fermi_levels_eV": null, "net_spin_μB": 1, "structure": "One O lies between the sites, with 1 Si at 1.76 Å and 1 N at 2.17 Å. Its largest moments, in μB, are 0.76 on O and 0.18 on N.", "energy_eV": {"HSE06": -560.339}, "of_which_Kumagai_Oba_correction_eV": 0.159}, {"method": "HSE06", "charge": -2, "stable_for_fermi_levels_eV": [2.48, 5.78], "net_spin_μB": 0, "structure": "One Si lies between the sites, with 1 O at 1.62 Å and 3 N at 1.73 to 1.75 Å. One O lies between the sites, with 2 Si at 1.62 to 1.87 Å. A 4-fold site of Si is empty, 1.18 Å from the Si and 2.80 Å from the O. Those two atoms are 1.62 Å apart.", "energy_eV": {"HSE06": -557.928}, "of_which_Kumagai_Oba_correction_eV": 0.716, "nearest_atoms": ["Si 0.12 -0.09 0.00", "O -1.23 0.81 0.00", "N -0.38 -1.74 0.00", "N 0.98 0.33 -1.47", "N 0.98 0.33 1.46", "N 2.55 -1.80 0.00", "Si -1.44 2.67 0.00", "N 0.32 2.65 0.00"], "next_state_found": {"method": "HSE06", "higher_by_eV": {"HSE06": 0.11}, "net_spin_μB": 0, "structure": "One O lies between the sites, with 2 Si at 1.75 to 1.76 Å and 1 N at 2.26 Å. Of the host's other atoms, these have drawn together: Si–Si from 3.05 to 2.56 Å."}}, {"method": "HSE06", "charge": -3, "stable_for_fermi_levels_eV": null, "net_spin_μB": 1, "structure": "One O lies between the sites, with 2 Si at 1.75 to 1.77 Å. Of the host's other atoms, these have drawn together: Si–N from 3.11 to 1.89 Å and Si–Si from 2.91 to 2.43 Å. Its largest moments, in μB, are 0.28 on Si, 0.23 on Si and 0.12 on N.", "energy_eV": {"HSE06": -551.74}, "of_which_Kumagai_Oba_correction_eV": 1.703}, {"method": "HSE06", "charge": -4, "stable_for_fermi_levels_eV": null, "net_spin_μB": 0, "structure": "One O lies between the sites, with 2 Si at 1.72 to 1.79 Å. Of the host's other atoms, these have drawn together: Si–N from 3.11 to 1.80 Å and Si–Si from 2.91 to 2.21 Å.", "energy_eV": {"HSE06": -545.823}, "of_which_Kumagai_Oba_correction_eV": 3.087}], "search": {"charges_tried": [-4, -3, -2, -1, 0, 1, 2, 3, 4], "r2SCAN_relaxations_in_the_small_cell": 658, "r2SCAN_relaxations_in_the_main_cell": 45, "HSE06_relaxations": 24}, "host_crystal": {"lattice": "relaxed in r²SCAN", "primitive_cell_Å": ["0.0000 0.0000 -2.9056", "3.8027 -6.5865 0.0000", "-7.6055 0.0000 0.0000"], "atoms_Å": ["Si -4.0126 -3.9121 -2.1792", "Si 0.2099 -2.6744 -0.7264", "Si 1.3817 -5.4311 -0.7264", "Si -5.1844 -1.1554 -2.1792", "Si -2.2112 -1.5190 -2.1792", "Si -1.5916 -5.0676 -0.7264", "N -3.8027 -2.1955 -2.1792", "N 0.0000 -4.3910 -0.7264", "N -2.4278 -4.6168 -2.1792", "N -1.3750 -1.9697 -0.7264", "N -4.8211 -4.4109 -0.7264", "N 1.0184 -2.1756 -2.1792", "N 1.4094 -6.3806 -2.1792", "N -5.2121 -0.2059 -0.7264"], "static_permittivity_in_r2SCAN_xx_yy_zz": [7.7, 7.7, 7.7], "supercells": {"small": {"atoms": 84, "nearest_image_Å": 9.6}, "main": {"atoms": 168, "nearest_image_Å": 13.2, "matrix": [[0, 2, 1], [0, 1, -1], [-4, -1, 0]], "k_point": [0.105, -0.188, -0.292]}, "large": {"atoms": 336, "nearest_image_Å": 16.3}}}, "notes_on_the_results": {"notes_with_values_in_HSE06_unless_they_name_another_method": ["O_i(-2) has more of the host's atoms off their sites than at 0, so its further carriers may be held by the rearranged host as much as by the defect."]}, "run_times": ["search of many r²SCAN relaxations, four at a time, in the small cell, 9 runs (85 atoms): 612 to 1,557 s each on 16 vCPUs (AMD EPYC).", "r²SCAN relaxation, in the main cell, 46 runs: 39 to 218 s each on 8 vCPUs (AMD EPYC).", "HSE06 band edges, in the primitive cell (14 atoms): 13 s on 32 vCPUs (AMD EPYC).", "r²SCAN band edges, in the primitive cell, 2 runs (14 atoms): 4 to 16 s each on 32 vCPUs (AMD EPYC).", "HSE06 relaxation, in the main cell, 25 runs: 5 to 16 s each on one H100.", "r²SCAN relaxation, in the large cell: 35 s on 32 vCPUs (AMD EPYC).", "r²SCAN relaxation, in the large cell, 6 runs: 5 to 8 s each on one H100.", "PBE0 relaxation, in the main cell, 7 runs: 5 to 7 s each on one H100.", "PBE0 band edges, in the primitive cell (14 atoms): 11 s on 32 vCPUs (AMD EPYC)."]}